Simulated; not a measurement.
{"formula": "Rh2CuSn", "space_group": "Fm-3m", "property": "dilute substitutional solute", "of": {"solute": "Mn"}, "method": {"name": "r²SCAN supercell, relaxed in a fixed cell and corrected for its strain", "program": "dft", "known_error": "In pure non-magnetic metals, plain r²SCAN missed 22 measured heats of solution by 0.13 eV on average and up to 0.5, 32 changes of volume by 0.6 Å³ and up to 3.8, with transition metals' the worst, and 18 bindings with a vacancy by 0.07 eV and up to 0.2, and all three heats at saturation were 0.3 to 0.7 eV too high; no compound was checked."}, "notes": ["One atom of Mn took the place of one of Cu or Sn or Rh in a supercell of 64 atoms that repeats every 10.7 Å, and the atoms were relaxed in the fixed cell. Each of three unlike sites was calculated.", "The values leave out spin–orbit coupling."], "values": {"replaces": "Cu", "heat_of_solution_from_its_element_eV": -1.33, "chemical_potential_of_the_replaced_atom_for_that_heat_from_its_element_eV": -0.35, "heat_of_solution_at_saturation_eV": -0.07, "change_of_volume_Å3_per_solute_atom": 2.7, "solute_moment_μB": 4.0}, "structure": {"cell": {"a": 6.154}, "sites": [["Rh", "8c", 0.25, 0.25, 0.25], ["Cu", "4a", 0, 0, 0], ["Sn", "4b", 0.5, 0.5, 0.5]], "relaxed_in": "r²SCAN", "starting_structure": "a measured one from the Crystallography Open Database"}, "ground_state": {"method": "r²SCAN", "program": "dft", "energy_above_hull_meV_per_atom": 0, "magnetic_order": "none"}, "notes_on_the_results": {"notes": ["Its heat of solution on Cu is −1.33 eV, counted from antiferromagnetic δ-Mn (space group Im-3m, lower in r²SCAN than its usual form), so dissolving it gives off heat. That is for the growth of the host that favours the solute most, with a chemical potential, counted from the element at 0 K, of −0.35 eV for Cu, in equilibrium with solid Rh₂Sn from the Materials Project. The heat would be −0.50 eV on Sn and −0.13 eV on Rh, in the growth that favours each. So those differences needn't be site preferences. The Mn prefers the site of Cu to that of Sn by 1.18 eV where the host is grown poorest in Cu, the site of Cu to that of Sn by 0.48 eV where it is poorest in Sn, and the site of Cu to that of Rh by 0.85 eV where it is poorest in Rh. At saturation the heat on Cu is −0.07 eV, with chemical potentials, counted from the elements at 0 K, of −0.92 eV for Mn and 0.00 eV for Cu, in equilibrium with solid Rh₂MnSn from the Materials Project. With little or no cost even then, it may dissolve far beyond the dilute limit, or form a compound that isn't listed.", "With the Mn on Cu, relaxing moves the nearest atoms: 8 Rh by under 0.01 Å; 6 Sn by 0.01 Å outwards. The Mn stays on the site, and as nearest neighbours has 8 Rh at 2.67 Å and 6 Sn at 3.09 Å. By the cell's stress and the host's bulk modulus, each atom of Mn would swell the crystal by 2.7 Å³, or 18% of a mean atom's volume. The Mn has a moment of 4.03 μB. A real solute's may fluctuate or be screened, which this calculation can't show, and its size and heat depend on it. The cell has a net moment of 5.21 μB, along the solute's.", "On Sn the Mn would change the volume by −4.5 Å³, has a moment of 3.95 μB, and has 8 Rh at 2.65 Å and 6 Cu at 3.03 Å. On Rh it would change the volume by +2.5 Å³, has a moment of 3.94 μB, and has 4 Cu at 2.65 Å, 4 Sn at 2.77 Å and 6 Rh at 2.99 Å.", "No site between the atoms was calculated. Each cell was relaxed again after the Mn had been pushed 0.3 Å off its place, so that no symmetry could hold it. That gained no more than 0.02 eV. A lower form may still have been missed. Zero-point motion and the entropy of vibrations are left out."]}, "run_times": {"this_property": ["Choice of a supercell: 2 s on 16 vCPUs (AMD EPYC).", "r²SCAN single point, 3 runs (4 atoms, 3,456 k-points): 8 to 9 s each on 4 vCPUs, summing to 25 s.", "r²SCAN single point, 6 runs (64 atoms, spin-polarised): from 22 s (3×3×3 k-mesh) to 2.9 min (6×6×6 k-mesh) on 16 vCPUs (AMD EPYC), summing to 8.8 min.", "r²SCAN relaxation in a fixed cell, 12 runs (64 atoms, 3×3×3 k-mesh): from 14 s (2 steps) to 6.9 min (spin-polarised, 5 steps) on 16 vCPUs (AMD EPYC), summing to 20 min.", "Together these used 7.7 vCPU-hours.", "Its runs, timed or not, include those on the perfect crystal, but not any shared ones behind its elements' energies and its competing phases."]}}